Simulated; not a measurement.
{"formula": "YTa7O19", "space_group": "P-6c2", "property": "piezoelectric response", "method": {"name": "r²SCAN, from the Berry phases and stresses of strained cells, the Born charges and the vibrations at Γ, at 0 K", "program": "dft", "known_error": "In our tests of r²SCAN on three crystals like wurtzite, d₃₃ was 2 to 20% from the measured one, and a soft crystal's coefficients, or those whose electrons' and atoms' parts largely cancel, can be much further off."}, "notes": ["The coefficients are the independent ones of one domain, in Voigt's notation, with x along a and y in the plane of a and b. e is for a held strain, and d for a free crystal. Both change sign in the inverted crystal.", "The values leave out spin–orbit coupling.", "The remaining notes are on the crystal's structure and ground state.", "In a wide-gap oxide of Ti, V, Nb, Ta, Mo or W, the gap in r²SCAN is typically 0 to 15% below the measured edge of absorption, by our tests.", "With spin–orbit coupling a gap in r²SCAN is usually too narrow, so it needn't be nearer the real one than the gap without."], "caution": "Some of these results are doubtful; see the notes after them.", "values": {"largest_longitudinal_e_C_per_m2": 0.08, "largest_longitudinal_d_pC_per_N": 1.7, "largest_shear_d_pC_per_N": 3.3, "size_of_hydrostatic_d_pC_per_N": 0.0, "largest_longitudinal_g_mV_m_per_N": 6.1, "largest_thickness_coupling_k2_percent": 0.0, "largest_shear_thickness_coupling_k2_percent": 0.1, "largest_clamped_film_e31f_C_per_m2": 0.14, "largest_harvesting_figure_GPa": 0.07, "e_C_per_m2": {"e22": 0.08}, "d_pC_per_N": {"d22": 1.7}, "elastic_constants_GPa": {"C11": 282, "C12": 236, "C13": 98.6, "C33": 389, "C44": 77.2}}, "structure": {"cell": {"a": 6.211, "c": 19.904}, "sites": [["Y", "2a", 0, 0, 0], ["Ta", "2c", "1/3", "2/3", 0], ["Ta", "12l", 0.0268, 0.3334, 0.1557], ["O", "4g", 0, 0, 0.1312], ["O", "4h", "1/3", "2/3", 0.1663], ["O", "6k", 0.0447, 0.2899, 0.25], ["O", "12l", 0.0965, 0.378, 0.0559], ["O", "12l", 0.4205, 0.087, 0.6533]], "relaxed_in": "r²SCAN", "starting_structure": "a calculated one from the Materials Project"}, "ground_state": {"method": "r²SCAN", "program": "dft", "energy_above_hull_meV_per_atom": 0, "magnetic_order": "none"}, "notes_on_the_results": {"notes": ["The longitudinal e is largest in size along the lattice's [1 −1 0], at +0.08 C/m². Of that, +0.01 comes from the electrons with the atoms held, and +0.07 from the atoms' shifts, to which the vibration at 177 cm⁻¹ (61% O and 38% Ta, by kinetic energy) gives +0.28.", "A plate's most nearly longitudinal thickness vibration has a coupling k² of under 0.1%, however the plate is cut. A shear thickness vibration's k² is up to 0.1%, with the normal along a. Its motion is along (x, y, z) = (0.00, 1.00, 0.00), with an e of 0.08 C/m² in size and a stiffness at zero field of 22.8 GPa. The static permittivity along that normal is 30.8.", "In a film that its substrate holds in the plane, the transverse coefficient e₃₁,f, which is the charge on its faces for a stretch in the plane, is up to 0.14 C/m² in size, with the film's normal along the lattice's [1 −1 0]. With that normal, e₃₁,f is −0.14 C/m² for a stretch along (x, y, z) = (0.50, 0.87, 0.00), against −0.03 for one across that. Of the −0.14, −0.02 comes from the electrons with the atoms held, and −0.12 from the atoms' shifts, to which the vibration at 177 cm⁻¹ (61% O and 38% Ta, by kinetic energy) gives −0.51. The harvesting figure e₃₁,f²/ε is up to 0.07 GPa, with the normal along the lattice's [1 −1 0], where the film's relative permittivity is 30.8.", "In size, the largest longitudinal d is 1.7 pC/N, along the lattice's [1 −1 0]. The largest voltage coefficient g of a plate with electrodes on its faces, which is d over the free crystal's permittivity, both along its normal, is 6.1 mV m/N, along the lattice's [1 −1 0]. The largest shear coefficient of any cut is 3.3 pC/N in size, with the field along a, and the shear in a plane that contains the field. The crystal isn't polar, so an equal pressure on all sides gives no polarisation.", "No total e here reaches 0.1 C/m², and two programs' values can differ by 0.02 C/m², so e and the figures that follow from it are rough.", "The remaining notes are on the crystal's structure and ground state.", "The ground state's band edges weren't searched for again with spin–orbit coupling, so its gap with that may be too wide."]}, "run_times": {"this_property": ["r²SCAN DFPT Γ-point phonons, permittivity and Born charges with their ground state (54 atoms, 32 k-points, further k-points of its own for the field's response): 8.9 min on 16 vCPUs (Intel Xeon).", "r²SCAN single point with Berry-phase polarisation, 3 runs (54 atoms, 32 k-points): 46 to 49 s each on 4 vCPUs (AMD EPYC), summing to 2.4 min.", "r²SCAN single point with Berry-phase polarisation, 2 runs (54 atoms, 32 k-points): 28 to 29 s each on 16 vCPUs (AMD EPYC).", "Together these used 2.8 vCPU-hours."]}}